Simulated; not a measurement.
{"material": "amorphous Zr₀.₈Ta₀.₂O₂.₁ on monolayer WSe₂", "family": "amorphous insulators on monolayer channels", "design": {"channel": "WSe2", "host": "Zr", "guest": "Ta", "share": 0.2, "nitrogen": 0}, "what": "one periodic stack of amorphous Zr₀.₈Ta₀.₂O₂.₁ and monolayer WSe₂, with two interfaces", "formula": "Ta8W12Zr32H8O88Se24", "method": "A stack is periodic, with one perfect trigonal prismatic sheet of 12 formula units between the two faces of a film of the insulator. The film was melted and quenched alone by the learned potential PET-MAD, with every mass set to 25 u, and four hydrogens on each face, which extra anions balance (two H₂O in an oxide). Restraints kept it within 21 Å, the anions apart, and each hydrogen on an anion near its face. That potential, with D3's dispersion, laid the sheet on the film and set the stack's height. Then r²SCAN+rVV10 relaxed its atoms for up to about eight steps at Γ, and r²SCAN at one other k-point lined up the sheet and the film's middle by the potentials at their atoms. The insulator's edges are medians over 6 cells of the glass alone, which PET-MAD quenched and r²SCAN relaxed. They are from PBE0 with 1/ε∞ of exact exchange, in one snapshot of PET-MAD's zero-point and 300 K vibrations. The sheet is cut from the 2H crystal, as r²SCAN+rVV10 relaxes that. Its edges are the free sheet's in HSE06, each moved as spin–orbit coupling moves r²SCAN's. The code is our DFT code, but for the crystal, the spin–orbit shifts and the glass's ε∞, which are VASP's.", "check_against_measurements": {"summary": "This method failed its check, against 20 barriers for holes by photoemission on MoS₂ and WS₂ of one or more layers. A change of insulator was 1.31 eV off (root mean square), where 0.5 was allowed and predicting no change gives 1.28. The values were 1.0 eV off, and the worst, one each of TiO₂ and ZnO, 2.5 eV. Three changes of channel on silica were 0.95 eV off, against 0.57. Six conduction edges by internal photoemission were from 0.4 eV too low to 1.4 eV too high. These figures are from before hydrogen was tethered to the anions in the melt. The channel's gap, which the barrier for electrons subtracts, is unchecked, as are the density, the permittivity and the bonds.", "properties": {}}, "caveats": ["The barriers rest on the dipoles of the film's faces, which the potential and the assumed amount of hydrogen set, and the standard errors leave that out. The potential feels no long-range field, and nothing keeps a film unpolarised. So a stack's barriers are for the film's middle, between faces whose own can differ by 2 eV. An insulator that is grown on a sheet may meet it quite differently, and its screening of the sheet's gap isn't included.", "A stack has a gap if r²SCAN gives it over 0.3 eV at its one k-point. The others are averaged in, and the mean is unsound if they are the majority.", "By our own rule, a cell is partly crystallised if its cations' strongest Bragg peak is over half a perfect crystal's. Glassy ones have 0.15 to 0.4 of it, and some lie between.", "The hybrid's gaps of these glasses can miss those of real films by about 2 eV either way. Silica's is 9.9 eV against a measured 8.9 (Afanas'ev and Stesmans, 2000).", "The quick quench leaves defects in some films, such as molecules of water, or silicon with under four anions."], "this_stack": {"electron_barrier_ev": 1.092, "hole_barrier_ev": 2.694, "r2scan_gap_at_one_k_point_ev": 2.288}, "mean_of_all_stacks": {"electron_barrier_ev": 0.844, "hole_barrier_ev": 2.943, "percent_with_a_gap": 100.0}, "partly_crystallised": false, "strongest_bragg_peak_of_the_cations": 0.236, "closest_pair_across_without_hydrogen": {"atoms": "Se–O", "angstrom": 3.13}, "hydrogens_on_no_anion": 0, "oxygens_with_two_or_more_hydrogens": 1, "quench_ps": 14.7, "structure_from_learned_potential": {"lattice_angstrom": [[11.424, 0.0, 0.0], [-5.712, 9.894, 0.0], [0.0, 0.0, 26.121]], "sites_fractional": [["W", 0.1885, 0.6674, 0.0604], ["Se", 0.8554, 0.3332, 0.9969], ["Se", 0.8558, 0.3343, 0.1247], ["W", 0.3553, 0.0004, 0.0609], ["Se", 0.023, 0.6682, 0.9967], ["Se", 0.0229, 0.6679, 0.1245], ["W", 0.1874, 0.1664, 0.0608], ["Se", 0.8557, 0.8349, 0.9972], ["Se", 0.856, 0.8345, 0.1249], ["W", 0.3554, 0.5011, 0.0605], ["Se", 0.0215, 0.1668, 0.9971], ["Se", 0.0221, 0.1676, 0.1249], ["W", 0.5222, 0.8341, 0.0612], ["Se", 0.1885, 0.5002, 0.997], ["Se", 0.1885, 0.501, 0.1242], ["W", 0.5221, 0.3333, 0.0607], ["Se", 0.1892, 0.0008, 0.9971], ["Se", 0.1888, 0.0007, 0.1246], ["W", 0.6896, 0.6693, 0.061], ["Se", 0.3551, 0.3334, 0.9974], ["Se", 0.3549, 0.3333, 0.1233], ["W", 0.8555, 0.001, 0.0612], ["Se", 0.5224, 0.6679, 0.9974], ["Se", 0.5218, 0.6667, 0.1247], ["W", 0.6891, 0.1674, 0.0611], ["Se", 0.3561, 0.8343, 0.9971], ["Se", 0.3544, 0.833, 0.1241], ["W", 0.8583, 0.5011, 0.0605], ["Se", 0.5223, 0.1671, 0.9973], ["Se", 0.522, 0.1674, 0.1246], ["W", 0.0223, 0.8342, 0.0609], ["Se", 0.6904, 0.5014, 0.9983], ["Se", 0.6913, 0.5018, 0.1232], ["W", 0.0216, 0.3335, 0.0608], ["Se", 0.6888, 0.0006, 0.9975], ["Se", 0.6886, 0.0008, 0.125], ["Zr", 0.7187, 0.4684, 0.3303], ["O", 0.8732, 0.6172, 0.7286], ["O", 0.0594, 0.4975, 0.3372], ["Zr", 0.4726, 0.5733, 0.3778], ["O", 0.4419, 0.1146, 0.4764], ["O", 0.2692, 0.3992, 0.237], ["O", 0.1521, 0.7056, 0.7362], ["O", 0.5332, 0.4461, 0.3241], ["Zr", 0.9985, 0.5168, 0.7701], ["Zr", 0.1434, 0.4186, 0.38], ["O", 0.5424, 0.065, 0.5528], ["Zr", 0.5788, 0.6963, 0.7467], ["O", 0.7314, 0.4218, 0.5013], ["O", 0.4246, 0.5154, 0.7783], ["O", 0.2453, 0.7831, 0.3088], ["Zr", 0.4199, 0.852, 0.5755], ["O", 0.0901, 0.4093, 0.6218], ["Zr", 0.8694, 0.1137, 0.4435], ["O", 0.0096, 0.7936, 0.5587], ["O", 0.9781, 0.5326, 0.5402], ["O", 0.562, 0.2242, 0.3964], ["Ta", 0.9168, 0.7836, 0.286], ["Zr", 0.9122, 0.253, 0.6669], ["Zr", 0.2296, 0.3153, 0.6222], ["O", 0.6829, 0.6642, 0.5382], ["O", 0.1555, 0.2824, 0.5482], ["O", 0.8018, 0.1538, 0.6024], ["Zr", 0.5992, 0.224, 0.7549], ["O", 0.5212, 0.7409, 0.3193], ["Zr", 0.1281, 0.6813, 0.367], ["Zr", 0.5116, 0.4305, 0.8264], ["Zr", 0.1244, 0.9579, 0.6068], ["Zr", 0.8492, 0.7297, 0.4101], ["O", 0.2964, 0.7302, 0.6361], ["O", 0.0488, 0.1978, 0.388], ["O", 0.776, 0.3692, 0.6058], ["O", 0.5482, 0.2822, 0.8195], ["O", 0.2545, 0.3764, 0.6942], ["O", 0.722, 0.5683, 0.619], ["Zr", 0.6712, 0.1481, 0.357], ["O", 0.8862, 0.8166, 0.8609], ["O", 0.9833, 0.8919, 0.6656], ["Ta", 0.3901, 0.1206, 0.5461], ["O", 0.5062, 0.6843, 0.4465], ["O", 0.8558, 0.1081, 0.7168], ["O", 0.2642, 0.1604, 0.4195], ["O", 0.4163, 0.4796, 0.5978], ["O", 0.9364, 0.4292, 0.7013], ["O", 0.4089, 0.2937, 0.5153], ["O", 0.1121, 0.4399, 0.7877], ["O", 0.3984, 0.9318, 0.2388], ["O", 0.4727, 0.8429, 0.4999], ["O", 0.9372, 0.2754, 0.5011], ["Ta", 0.6363, 0.1713, 0.6124], ["Zr", 0.1216, 0.5857, 0.5991], ["Ta", 0.0002, 0.9056, 0.5008], ["Zr", 0.4466, 0.8697, 0.3122], ["O", 0.6886, 0.7011, 0.367], ["O", 0.4513, 0.0385, 0.7426], ["O", 0.028, 0.1045, 0.4798], ["O", 0.9287, 0.9076, 0.3462], ["O", 0.0233, 0.8622, 0.7607], ["O", 0.5103, 0.2317, 0.6012], ["Zr", 0.2776, 0.0067, 0.2791], ["O", 0.4718, 0.4359, 0.4287], ["O", 0.8994, 0.6973, 0.4807], ["O", 0.2997, 0.291, 0.8282], ["O", 0.702, 0.2232, 0.6848], ["O", 0.304, 0.6252, 0.3835], ["Zr", 0.6393, 0.8101, 0.5021], ["Zr", 0.3738, 0.0181, 0.4048], ["Zr", 0.379, 0.8697, 0.7016], ["O", 0.2556, 0.6619, 0.5394], ["O", 0.9417, 0.6175, 0.8231], ["O", 0.6497, 0.0054, 0.2967], ["Zr", 0.7729, 0.4582, 0.6727], ["Ta", 0.5847, 0.6251, 0.6044], ["Zr", 0.3172, 0.6804, 0.4621], ["O", 0.5989, 0.669, 0.6749], ["O", 0.6066, 0.3757, 0.716], ["O", 0.2923, 0.9384, 0.5754], ["O", 0.4755, 0.7895, 0.7392], ["O", 0.7995, 0.6003, 0.2681], ["O", 0.9954, 0.6452, 0.6395], ["Ta", 0.1134, 0.0657, 0.3758], ["O", 0.821, 0.2589, 0.4152], ["O", 0.5368, 0.4383, 0.2227], ["O", 0.4422, 0.0611, 0.325], ["O", 0.2585, 0.8097, 0.428], ["O", 0.7631, 0.0181, 0.508], ["O", 0.2026, 0.9559, 0.3564], ["O", 0.2336, 0.4367, 0.4535], ["O", 0.0463, 0.909, 0.4283], ["O", 0.9498, 0.6893, 0.3491], ["O", 0.2599, 0.1545, 0.6071], ["Ta", 0.0486, 0.77, 0.6997], ["O", 0.3694, 0.1814, 0.2431], ["O", 0.0738, 0.542, 0.4351], ["O", 0.7296, 0.31, 0.3121], ["O", 0.946, 0.967, 0.5633], ["O", 0.2145, 0.9076, 0.6707], ["O", 0.0774, 0.8701, 0.2517], ["Zr", 0.2403, 0.2758, 0.4801], ["Zr", 0.838, 0.5919, 0.5521], ["O", 0.8157, 0.8598, 0.4595], ["O", 0.6765, 0.601, 0.7968], ["Zr", 0.9491, 0.0023, 0.7233], ["O", 0.0245, 0.1617, 0.6374], ["O", 0.5136, 0.9799, 0.6437], ["Zr", 0.3563, 0.3291, 0.2818], ["O", 0.8039, 0.846, 0.2611], ["O", 0.2969, 0.4139, 0.3436], ["Zr", 0.7222, 0.881, 0.3246], ["O", 0.7657, 0.0215, 0.3806], ["O", 0.1942, 0.1418, 0.3113], ["O", 0.0987, 0.151, 0.7592], ["O", 0.1874, 0.0324, 0.5192], ["O", 0.8025, 0.3377, 0.7906], ["O", 0.5633, 0.776, 0.5806], ["O", 0.7454, 0.5069, 0.4063], ["O", 0.5344, 0.4957, 0.8963], ["Zr", 0.9487, 0.1438, 0.5572], ["Zr", 0.5628, 0.342, 0.4538], ["Zr", 0.2195, 0.3547, 0.7669], ["O", 0.5058, 0.9523, 0.3869], ["Zr", 0.9056, 0.4168, 0.4735], ["O", 0.7855, 0.8375, 0.7593], ["Ta", 0.8685, 0.7225, 0.7989], ["H", 0.4759, 0.0038, 0.2217], ["H", 0.6262, 0.5083, 0.2345], ["H", 0.545, 0.361, 0.2129], ["H", 0.2852, 0.427, 0.2018], ["H", 0.2598, 0.1945, 0.8305], ["H", 0.7782, 0.3531, 0.8243], ["H", 0.9219, 0.811, 0.8934], ["H", 0.5999, 0.5124, 0.9226]]}, "structure_after_r2scan": {"lattice_angstrom": [[11.424, 0.0, 0.0], [-5.712, 9.894, 0.0], [0.0, 0.0, 26.121]], "sites_fractional": [["W", 0.21, 0.6549, 0.0599], ["Se", 0.877, 0.3201, 0.9964], ["Se", 0.8775, 0.3208, 0.1245], ["W", 0.3769, 0.9873, 0.0605], ["Se", 0.0438, 0.6546, 0.996], ["Se", 0.0442, 0.654, 0.1247], ["W", 0.2091, 0.1532, 0.0605], ["Se", 0.877, 0.821, 0.9971], ["Se", 0.877, 0.8207, 0.1247], ["W", 0.3775, 0.4876, 0.0601], ["Se", 0.0432, 0.1535, 0.9964], ["Se", 0.0436, 0.1542, 0.1249], ["W", 0.5436, 0.821, 0.0606], ["Se", 0.2101, 0.4872, 0.9963], ["Se", 0.2103, 0.4885, 0.1233], ["W", 0.5421, 0.3196, 0.0604], ["Se", 0.2099, 0.9868, 0.9967], ["Se", 0.2101, 0.987, 0.1247], ["W", 0.7096, 0.6548, 0.0607], ["Se", 0.3753, 0.3193, 0.9963], ["Se", 0.375, 0.3199, 0.1238], ["W", 0.8772, 0.9881, 0.0608], ["Se", 0.5435, 0.6555, 0.9966], ["Se", 0.5429, 0.6542, 0.1247], ["W", 0.7103, 0.1544, 0.0606], ["Se", 0.3775, 0.8215, 0.9963], ["Se", 0.3763, 0.82, 0.1242], ["W", 0.8792, 0.4877, 0.0603], ["Se", 0.5434, 0.1538, 0.9965], ["Se", 0.5434, 0.154, 0.1246], ["W", 0.0437, 0.82, 0.0607], ["Se", 0.711, 0.4874, 0.9974], ["Se", 0.7119, 0.4875, 0.1235], ["W", 0.0431, 0.3198, 0.0604], ["Se", 0.7104, 0.9877, 0.9967], ["Se", 0.7101, 0.9877, 0.1248], ["Zr", 0.7148, 0.4735, 0.3301], ["O", 0.8671, 0.6192, 0.7295], ["O", 0.0548, 0.5043, 0.3366], ["Zr", 0.4685, 0.578, 0.3773], ["O", 0.4363, 0.1165, 0.4767], ["O", 0.2484, 0.3744, 0.2323], ["O", 0.1441, 0.7066, 0.738], ["O", 0.5282, 0.4501, 0.3252], ["Zr", 0.992, 0.5168, 0.7708], ["Zr", 0.139, 0.4247, 0.3788], ["O", 0.5368, 0.0675, 0.5525], ["Zr", 0.5704, 0.6961, 0.7477], ["O", 0.7245, 0.4237, 0.5007], ["O", 0.4153, 0.512, 0.7779], ["O", 0.2404, 0.7883, 0.3086], ["Zr", 0.416, 0.8549, 0.5751], ["O", 0.0885, 0.4169, 0.6205], ["Zr", 0.8676, 0.1208, 0.4428], ["O", 0.0018, 0.7939, 0.5599], ["O", 0.9721, 0.5373, 0.5398], ["O", 0.5572, 0.2266, 0.3975], ["Ta", 0.9124, 0.7882, 0.2858], ["Zr", 0.9118, 0.2584, 0.6658], ["Zr", 0.2256, 0.319, 0.621], ["O", 0.677, 0.6669, 0.5379], ["O", 0.1561, 0.2899, 0.5463], ["O", 0.8005, 0.1648, 0.6003], ["Zr", 0.5937, 0.2273, 0.7531], ["O", 0.5161, 0.7449, 0.3193], ["Zr", 0.1239, 0.6879, 0.3668], ["Zr", 0.5037, 0.4298, 0.8275], ["Zr", 0.1196, 0.9584, 0.6074], ["Zr", 0.8437, 0.7336, 0.4104], ["O", 0.2924, 0.7339, 0.6361], ["O", 0.0493, 0.2048, 0.3887], ["O", 0.769, 0.3773, 0.6043], ["O", 0.5412, 0.2836, 0.8174], ["O", 0.2325, 0.3658, 0.6947], ["O", 0.7193, 0.5764, 0.6196], ["Zr", 0.6656, 0.1515, 0.3571], ["O", 0.8696, 0.8059, 0.8624], ["O", 0.9816, 0.899, 0.6679], ["Ta", 0.3841, 0.1224, 0.5461], ["O", 0.5013, 0.6863, 0.4462], ["O", 0.8577, 0.1131, 0.7151], ["O", 0.2588, 0.1599, 0.4203], ["O", 0.414, 0.484, 0.5998], ["O", 0.9336, 0.4328, 0.701], ["O", 0.4022, 0.2953, 0.515], ["O", 0.1026, 0.4374, 0.789], ["O", 0.3949, 0.939, 0.2394], ["O", 0.4691, 0.8467, 0.4996], ["O", 0.9368, 0.2824, 0.4999], ["Ta", 0.6329, 0.175, 0.6118], ["Zr", 0.1164, 0.5921, 0.5985], ["Ta", 0.9948, 0.9065, 0.5012], ["Zr", 0.441, 0.8732, 0.3124], ["O", 0.6846, 0.7072, 0.3666], ["O", 0.4456, 0.0421, 0.741], ["O", 0.0248, 0.108, 0.4798], ["O", 0.9255, 0.9135, 0.3455], ["O", 0.0148, 0.8599, 0.7631], ["O", 0.5054, 0.2341, 0.6007], ["Zr", 0.2743, 0.0121, 0.2785], ["O", 0.455, 0.432, 0.429], ["O", 0.8939, 0.7, 0.481], ["O", 0.292, 0.2946, 0.8316], ["O", 0.7007, 0.2284, 0.6835], ["O", 0.2989, 0.6334, 0.3827], ["Zr", 0.6355, 0.8146, 0.5017], ["Zr", 0.3676, 0.0221, 0.405], ["Zr", 0.3763, 0.8731, 0.7006], ["O", 0.2511, 0.6694, 0.5393], ["O", 0.9309, 0.6123, 0.8236], ["O", 0.6437, 0.0099, 0.2971], ["Zr", 0.7707, 0.4634, 0.6721], ["Ta", 0.5818, 0.6314, 0.6052], ["Zr", 0.3127, 0.6853, 0.4615], ["O", 0.5951, 0.6781, 0.6752], ["O", 0.6023, 0.379, 0.7138], ["O", 0.2885, 0.9417, 0.5772], ["O", 0.4674, 0.7897, 0.7399], ["O", 0.7925, 0.605, 0.2682], ["O", 0.9901, 0.6489, 0.6411], ["Ta", 0.1095, 0.0682, 0.3754], ["O", 0.8192, 0.2657, 0.4143], ["O", 0.5336, 0.4599, 0.2241], ["O", 0.4364, 0.0654, 0.3261], ["O", 0.2539, 0.8154, 0.4282], ["O", 0.7591, 0.0232, 0.5069], ["O", 0.1953, 0.9571, 0.3563], ["O", 0.2289, 0.4464, 0.4524], ["O", 0.0402, 0.9108, 0.4284], ["O", 0.9425, 0.6923, 0.349], ["O", 0.2531, 0.1558, 0.6069], ["Ta", 0.0436, 0.773, 0.7015], ["O", 0.3694, 0.1877, 0.2437], ["O", 0.0679, 0.5484, 0.4342], ["O", 0.7242, 0.3141, 0.3127], ["O", 0.9394, 0.9687, 0.5626], ["O", 0.2095, 0.9087, 0.6718], ["O", 0.0732, 0.876, 0.2518], ["Zr", 0.2395, 0.2855, 0.4775], ["Zr", 0.8286, 0.5923, 0.5519], ["O", 0.8102, 0.8618, 0.4595], ["O", 0.6666, 0.5982, 0.7954], ["Zr", 0.9418, 0.0005, 0.7269], ["O", 0.02, 0.1686, 0.6325], ["O", 0.512, 0.9839, 0.6432], ["Zr", 0.3529, 0.3347, 0.2802], ["O", 0.799, 0.8505, 0.2611], ["O", 0.2935, 0.4256, 0.3411], ["Zr", 0.7176, 0.8861, 0.324], ["O", 0.7626, 0.0272, 0.3805], ["O", 0.1947, 0.1493, 0.3125], ["O", 0.0901, 0.1472, 0.7636], ["O", 0.1814, 0.0292, 0.5198], ["O", 0.795, 0.3357, 0.7891], ["O", 0.5595, 0.7813, 0.5803], ["O", 0.7357, 0.5122, 0.4066], ["O", 0.5433, 0.4986, 0.8971], ["Zr", 0.9475, 0.1492, 0.5555], ["Zr", 0.5551, 0.3451, 0.4535], ["Zr", 0.2093, 0.3516, 0.7686], ["O", 0.5004, 0.9552, 0.3869], ["Zr", 0.9012, 0.4219, 0.4728], ["O", 0.7764, 0.8375, 0.7611], ["Ta", 0.8584, 0.7183, 0.8004], ["H", 0.4732, 0.013, 0.2233], ["H", 0.6247, 0.5265, 0.2361], ["H", 0.5418, 0.3908, 0.2057], ["H", 0.2413, 0.4457, 0.2159], ["H", 0.2504, 0.1987, 0.8372], ["H", 0.7717, 0.347, 0.8236], ["H", 0.8904, 0.8083, 0.8982], ["H", 0.6085, 0.5042, 0.9219]]}, "definitions": "The barrier for holes is the channel's valence edge less the insulator's, and that for electrons is the insulator's conduction edge less the channel's. By our own rule, the glass's valence edge passes over one filled level for every 20 anions, which in oxides usually puts it 0.2 to 0.7 eV under the highest, and with nitrogen can put it further. Its conduction edge passes over up to as many empty levels that are spread over fewer than ten atoms.", "run_times": ["r²SCAN and HSE06 on the channel in our DFT code, 2 runs (3 to 12 atoms): 24 to 45 s each on 16 vCPUs (AMD EPYC, Intel Xeon).", "melt, quench and vibrations of the glass with PET-MAD, 6 runs (93 atoms): 1,764 to 1,951 s each on 4 vCPUs (AMD EPYC).", "r²SCAN relaxation of the glass in our DFT code, 6 runs (93 atoms): 109 to 373 s each on 16 vCPUs (AMD EPYC, Intel Xeon).", "levels of the glass in our DFT code, once with HSE06 and twice with dielectric-dependent PBE0, 6 runs (93 atoms): 173 to 375 s each on 16 vCPUs (AMD EPYC).", "melt and quench of the film with PET-MAD, 16 runs (136 atoms): 1,748 to 2,314 s each on 4 vCPUs (AMD EPYC).", "relaxation of the sheet on the film with PET-MAD and D3, 16 runs (172 atoms): 433 to 1,012 s each on 4 vCPUs (AMD EPYC).", "r²SCAN+rVV10 relaxation of the stack in our DFT code, 16 runs (172 atoms): 80 to 228 s each on 16 vCPUs (AMD EPYC, Intel Xeon)."]}